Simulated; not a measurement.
{"formula": "BaCaPdAl", "space_group": "R3m", "property": "optical response and colour of a metal", "method": {"name": "r²SCAN+rVV10", "program": "dft", "known_error": "In our tests on 21 metals, its reflectance near 633 nm missed the measured one by 4 percentage points in the median, but by 19 to 28 in copper, TiN and AuAl₂, and in an earlier test by 38 in VN."}, "notes": ["The spectrum is that of independent particles, without local fields or spin–orbit coupling. The free electrons' damping isn't calculated, but taken as 0.1 eV. The transitions between bands are smeared by 0.1 eV, and their lifetimes, which would smooth peaks and dips, are left out.", "A reflectance is a flat surface's at normal incidence, and the colour is that of its mirror reflection in daylight. They and ε are means over polarisations. The film is free-standing and has that mean ε, and the sunlight is AM1.5G. The sphere is far smaller than the wavelength, and a value for a range is a mean over photon energy.", "These are the figures of the magnetic order that is given, and can change much with that order. The plasma energy and colour can be far off if the moments are false. Local fields would change ε most for light polarised perpendicular to its layers.", "The lowest plasmon is taken as the first energy at which ε₁ rises through zero with an ε₂ under 2, or under 5 if that zero is sharp. The strongest peak of energy loss can lie far higher. Over 8 eV ε₁ often grazes zero, so the plasmon can be many eV wide, and another zero could have counted. Its energy hasn't been tested against measurement.", "The remaining notes are on the crystal's structure and ground state.", "r²SCAN+rVV10 can give a metal moments that are too large, or that the real one lacks, and can choose the wrong order."], "caution": "The crystal's structure or ground state is in some doubt; see the notes after the results.", "structure": {"cell": {"a": 4.335, "c": 24.468}, "sites": [["Ba", "3a", 0, 0, 0], ["Ca", "3a", 0, 0, 0.179], ["Pd", "3a", 0, 0, 0.4358], ["Al", "3a", 0, 0, 0.7649]], "relaxed_in": "r²SCAN+rVV10", "starting_structure": "a calculated one from the Alexandria database"}, "values": {"unscreened_plasma_energy_of_free_electrons_eV": 3.5, "least_unscreened_plasma_energy_over_polarisations_eV": 2.25, "polarisation_of_plasmon_and_onset": "across c", "lowest_plasmon_eV": 8.2, "interband_onset_eV": null, "reflectance_percent": {"450 nm": 55, "550 nm": 64, "633 nm": 69, "650 nm": 70}, "permittivity_at_633_nm": {"ε1": -9.6, "ε2": 7.1}, "interband_ε2": {"0.5 eV": 68, "0.75 eV": 40, "1 eV": 25, "1.25 eV": 24, "1.5 eV": 17, "2 eV": 6.6, "3 eV": 3.1, "5 eV": 3.0}, "plasmonic_quality_−ε1/ε2_at_633_nm": 1.4, "colour_CIELAB": {"L*": 84, "a*": 1, "b*": 8, "C*": 8}, "sunlight_absorbed_by_an_opaque_piece_percent": 35, "daylight_through_a_10_nm_film_percent": 54, "width_of_hyperbolic_range_eV": 0.0, "absorption_of_a_small_sphere_in_water_um2_per_um3": {"400 to 700 nm": 52, "700 to 1350 nm": 6.0}, "mean_interband_ε2_from_800_to_2500_nm": 32}, "ground_state": {"method": "r²SCAN+rVV10", "program": "dft", "energy_above_hull_meV_per_atom": 110, "magnetic_order": "ferromagnetic", "kind_of_order_is_decided_in_this_method": false}, "notes_on_the_results": {"notes": ["The free electrons' plasma energy is 3.50 eV (4.0 across c and 2.3 along c). The plasmon is given for light polarised across c, where the crystal conducts best. That polarisation's ε₁ first rises through zero at 3.51 eV, but with an ε₂ of 3.3 that is too damped to count as a plasmon. With such a loss a zero counts only if its width is under a fifth of its energy, and this one's width is 1.80 eV. The lowest zero that is sharp, or has little loss, is the plasmon at 8.20 eV. By axis, the lowest plasmons are: none under 8 eV (a zero at 3.51 eV is too damped) across c and 7.54 eV (a zero at 0.37 eV is too damped) along c.", "Up to 8 eV, the mean ε₂ of the transitions between bands has a local peak of 4.3 at 3.8 eV. For light polarised across c, the ε₂ of the transitions between bands is already over 1 at 0.3 eV, the lowest energy that is looked at, so no onset is given. A clear window, in which it stays under 1 just above the plasmon, is looked for only where the plasmon lies under 5 eV.", "At 633 nm, by axis, ε is −12 + 7.1i across c and −4.2 + 7.2i along c. Depending on the polarisation, it reflects 77% across c and 53% along c, a contrast of 24 points.", "Between 0.5 and 5 eV, a small sphere of it in water absorbs with its most prominent peak at 2.90 eV, where its cross-section for each volume is 110 μm² per μm³ and ε is −3.2 + 2.1i for the polarisation that absorbs most. The sphere's plasmon needs ε₁ near −3.5 and a small ε₂.", "From 5.24 eV to 6.01 eV, ε₁ is negative for one polarisation and positive for another, and that is the widest of several such stretches. But to count as hyperbolic it has to be larger in size than ε₂ in both, and no such range is 0.05 eV wide. Within that stretch it comes nearest at 5.56 eV, where ε is −0.79 + 2.2i across c and 0.33 + 3.0i along c.", "The remaining notes are on the crystal's structure and ground state.", "The magnetic order is undecided, since no order with opposed spins was tried."]}, "run_times": {"this_property": ["r²SCAN+rVV10 single point with independent-particle optics (4 atoms, 1,728 k-points, 73 bands, k·p interpolation between the k-points, spin-polarised): 54 s on 16 vCPUs (AMD EPYC)."]}}